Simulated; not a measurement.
{"formula": "Pd5CuP", "space_group": "P4/mmm", "property": "optical response and colour of a metal", "method": {"name": "r²SCAN", "program": "dft", "known_error": "In our tests on 21 metals, its reflectance near 633 nm missed the measured one by 4 percentage points in the median, but by 19 to 28 in copper, TiN and AuAl₂, and in an earlier test by 38 in VN."}, "notes": ["The spectrum is that of independent particles, without local fields or spin–orbit coupling. The free electrons' damping isn't calculated, but taken as 0.1 eV. The transitions between bands are smeared by 0.1 eV, and their lifetimes, which would smooth peaks and dips, are left out.", "A reflectance is a flat surface's at normal incidence, and the colour is that of its mirror reflection in daylight. They and ε are means over polarisations. The film is free-standing and has that mean ε, and the sunlight is AM1.5G. The sphere is far smaller than the wavelength, and a value for a range is a mean over photon energy.", "The lowest plasmon is taken as the first energy at which ε₁ rises through zero with an ε₂ under 2, or under 5 if that zero is sharp."], "structure": {"cell": {"a": 3.89, "c": 6.726}, "sites": [["Pd", "1a", 0, 0, 0], ["Pd", "4i", 0, 0.5, 0.2909], ["Cu", "1c", 0.5, 0.5, 0], ["P", "1b", 0, 0, 0.5]], "relaxed_in": "r²SCAN", "starting_structure": "a calculated one, made by putting other elements into a structure from the Materials Project or the Crystallography Open Database and relaxing it with the learned potential PET-OMat"}, "values": {"unscreened_plasma_energy_of_free_electrons_eV": 5.15, "polarisation_of_plasmon_and_onset": "none, as they are those of the mean ε", "lowest_plasmon_eV": null, "interband_onset_eV": null, "reflectance_percent": {"450 nm": 53, "550 nm": 53, "633 nm": 56, "650 nm": 58}, "permittivity_at_633_nm": {"ε1": -4.4, "ε2": 16}, "interband_ε2": {"0.5 eV": 47, "0.75 eV": 40, "1 eV": 35, "1.25 eV": 35, "1.5 eV": 25, "2 eV": 15, "3 eV": 13, "5 eV": 5.1}, "plasmonic_quality_−ε1/ε2_at_633_nm": 0.28, "colour_CIELAB": {"L*": 78, "a*": 1, "b*": 0, "C*": 1}, "sunlight_absorbed_by_an_opaque_piece_percent": 37, "daylight_through_a_10_nm_film_percent": 27, "width_of_hyperbolic_range_eV": 0.0, "absorption_of_a_small_sphere_in_water_um2_per_um3": {"400 to 700 nm": 17, "700 to 1350 nm": 4.9}, "mean_interband_ε2_from_800_to_2500_nm": 36}, "ground_state": {"method": "r²SCAN", "program": "dft", "energy_above_hull_meV_per_atom": 11, "magnetic_order": "none"}, "notes_on_the_results": {"notes": ["The free electrons' plasma energy is 5.15 eV (5.2 across c and 5.1 along c). The mean ε₁ first rises through zero at 5.76 eV, but with an ε₂ of 3.9 that is too damped to count as a plasmon. With such a loss a zero counts only if its width is under a fifth of its energy, and this one's width is 2.84 eV. The mean ε has no plasmon up to 24 eV.", "The mean ε₂ of the transitions between bands is already over 1 at 0.3 eV, the lowest energy that is looked at, so no onset is given.", "At 633 nm, depending on the polarisation, it reflects 59% across c and 51% along c, a contrast of 7 points by the unrounded values.", "The absorption of a small sphere of it in water has no strong, clear peak between 0.5 and 5 eV, but rises to 92 μm² per μm³ by 5 eV. The sphere's plasmon needs ε₁ near −3.5 and a small ε₂.", "From 5.99 eV to 6.43 eV, ε₁ is negative for one polarisation and positive for another, and that is the widest of several such stretches. But to count as hyperbolic it has to be larger in size than ε₂ in both, and no such range is 0.05 eV wide. Within that stretch it comes nearest at 6.16 eV, where ε is −0.38 + 4.2i across c and 0.47 + 4.2i along c."]}, "run_times": {"this_property": ["r²SCAN single point with independent-particle optics (7 atoms, 576 k-points, 115 bands, k·p interpolation between the k-points): 73 s on 4 vCPUs (AMD EPYC)."]}}